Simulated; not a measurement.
{"formula": "Ca3BN3", "space_group": "P4/mmm", "property": "point defect", "of": {"defect": "Li on Ca's site", "site": ["Ca", "2h", 0.5, 0.5, 0.2771]}, "method": {"name": "HSE06 supercell at one k-point, with the atoms held where r²SCAN left them after a search in PBEsol, and corrected for its size", "program": "VASP 6.6.1, with our DFT code for the band gap and the permittivities, and pydefect 0.10.1 for the correction", "known_error": "Only two deep acceptors' levels were checked, which were 0.06 and 0.13 eV deeper than measured; it binds localised holes less deeply than our study in r²SCAN, by up to 2 eV in the widest gaps."}, "notes": ["Charges from +1 to −1 were calculated, in a supercell of 56 atoms whose images lie 10.0 Å apart. There, at one mean-value k-point, away from Γ, VASP relaxed twelve defect structures with PBEsol, and then, with r²SCAN, the best at each charge that the defect held. A relaxation stops, often at its first step in the second functional, once it is predicted to gain under 4 meV more in the first or 8 meV in the second, and that gain is counted. One that runs out of steps may have up to 50 meV left. The size correction (after Kumagai and Oba) uses a static permittivity of 14.7 to 16.2 by axis. Of two sites it is on the one that is lowest at a charge of −1, by 0.82 eV in PBEsol. Its other charges were started only there, and on another site its levels may differ.", "Only the nearest neighbours are listed, so longer bonds may be left out."], "caution": "Some of these results are doubtful; see the notes after them.", "structure": {"cell": {"a": 3.548, "c": 8.108}, "sites": [["Ca", "1a", 0, 0, 0], ["Ca", "2h", 0.5, 0.5, 0.2771], ["B", "1b", 0, 0, 0.5], ["N", "1c", 0.5, 0.5, 0], ["N", "2g", 0, 0, 0.334]], "relaxed_in": "r²SCAN", "starting_structure": "a measured one from the Crystallography Open Database"}, "values": {"host_band_gap_eV": 1.33, "stable_charges": [0, -1], "further_charges_may_be_stable": true, "transition_levels": [{"charges": "0/-1", "above_valence_band_eV": null, "below_conduction_band_eV": null}]}, "ground_state": {"method": "r²SCAN", "program": "our DFT code", "energy_above_hull_meV_per_atom": 0, "magnetic_order": "none"}, "notes_on_the_results": {"notes": ["VASP then ran HSE06 on two of the defect's structures and on the perfect cell, with the atoms held. Those are the states that were stable in r²SCAN or might become so, and the hybrid hasn't tested any other charge. The valence-band top is the perfect cell's highest level, moved by r²SCAN's step from its k-point to the true top, and the gap of 1.3 eV is HSE06's by our DFT code.", "A carrier is widely spread in the hybrid. In so small a cell its exchange with itself and the size correction then make its level too deep, so that isn't settled. In our tests such acceptors came out 0.15 to 0.35 eV deeper than measured.", "As the Fermi level rises through the gap, the defect's charge goes from 0 to −1. (0/−1) isn't settled, and came out 0.10 eV above the valence-band top and 1.23 eV below the conduction-band bottom. No positive state was found to be stable in the gap (but no starting structure put a second hole into the first one's distortion).", "Counting from the valence-band top, the study from r²SCAN's energies, in the same gap, has (0/−1) at 0.28 eV. That study's energy at a charge of 0 isn't plain r²SCAN's, whose self-interaction tends to spread a carrier. The trapped hole's energy is taken from its orbital, as calculated in the same structure without that carrier.", "At a charge of −1, it has 4 N at 2.03 to 2.72 Å, where Ca had 5 N at 2.25 to 2.55 Å (of which 1 N is now 2.76 Å away), and lies 0.3 Å off the site. At a charge of 0, with one unpaired electron and 35% of the atoms' spin on one N, it has 4 N at 2.06 to 2.73 Å, where Ca had 5 N at 2.25 to 2.55 Å (of which 1 N is now 2.80 Å away).", "At a charge of 0 a carrier has a wide orbital, which in so small a cell gains up to 0.16 eV too much by exchange with itself, so it may be bound that much less.", "The remaining notes are on the crystal's structure and ground state.", "At its size, the gap in r²SCAN is typically 20 to 40% too narrow, by our tests, and can be under half the real one."]}, "run_times": {"this_property": ["Our DFT code, r²SCAN single point (7 atoms, 100 k-points): 6 s on 4 vCPUs (AMD EPYC).", "Our DFT code, HSE06 single point (7 atoms, 144 k-points): 15 s on 16 vCPUs (AMD EPYC).", "Our DFT code, r²SCAN single point with band energies (7 atoms, 216 k-points, bands at 4 k-points): 6 s on 4 vCPUs (AMD EPYC).", "Our DFT code, r²SCAN DFPT Γ-point phonons, permittivity and Born charges with their ground state (7 atoms, 216 k-points, further k-points of its own for the field's response): 26 s on 16 vCPUs (AMD EPYC).", "pydefect, finite-size charge corrections, 15 runs: 2 to 4 s each on 4 vCPUs (AMD EPYC), summing to 42 s.", "Its runs, timed or not, include those on the perfect crystal, and the semilocal search for the defect's structures."]}}